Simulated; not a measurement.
{"formula": "Bi12ZnO20", "space_group": "I23", "property": "band gap", "method": {"name": "HSE06, without phonons or spin–orbit coupling", "program": "dft", "known_error": "In our tests HSE06 left no gap in two magnets that are measured to have one of about 1 eV or more."}, "notes": ["The calculation keeps the crystal's symmetry, so it could miss a gap that needs orbitals or charges to order, or atoms to pair.", "The remaining notes are on the crystal's structure and ground state.", "Without a U, r²SCAN can turn an insulating oxide or halide with moments into a metal.", "r²SCAN can give a metal moments that are too large, or that the real one lacks, and can choose the wrong order."], "caution": "Some of these results are doubtful; see the notes after them.", "values": {"band_gap_eV": 0.0, "sizes_of_the_largest_moments_within_atomic_spheres_μB": {"O": 0.16}}, "measured": ["Measured: band gap 2.69 eV."], "structure": {"cell": {"a": 10.09}, "sites": [["Bi", "24f", 0.0068, 0.1733, 0.6854], ["Zn", "2a", 0, 0, 0], ["O", "8c", 0.114, 0.114, 0.114], ["O", "8c", 0.313, 0.313, 0.313], ["O", "24f", 0.0145, 0.3669, 0.2509]], "relaxed_in": "r²SCAN", "starting_structure": "a calculated one from the Open Quantum Materials Database"}, "ground_state": {"method": "r²SCAN", "program": "dft", "energy_above_hull_meV_per_atom": 58, "band_gap_eV": 0.0, "band_gap_with_spin_orbit_eV": 0.0, "magnetic_order": "ferromagnetic", "kind_of_order_is_decided_in_this_method": false}, "notes_on_the_results": {"notes": ["It isn't counted as a half-metal in HSE06: the majority spin has a gap of 3.46 eV, but the Fermi level lies at or beyond its lower edge.", "HSE06's run for the gap ends with other moments than the ground state's: the net moment per formula unit goes from 1.56 to 2.00 μB.", "The remaining notes are on the crystal's structure and ground state.", "The magnetic order is undecided, since the lowest states are too close to rank with confidence.", "The ground state's Fermi level lies about 0.3 eV below a gap of about 2.6 eV, with 2 holes between them for every 33 atoms."]}, "run_times": {"this_property": ["HSE06 single point with band energies (33 atoms, 3×3×3 k-mesh, bands at 6 k-points, spin-polarised): 90 s on 32 vCPUs (AMD EPYC)."]}}